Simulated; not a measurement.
{"formula": "CuSbS2", "space_group": "Pnma", "property": "point defect", "of": {"defect": "S on Sb's site"}, "method": {"name": "HSE06 supercell at one k-point, with the atoms held where r²SCAN+rVV10 left them after a search in PBEsol, and corrected for its size", "program": "VASP 6.6.1, with our DFT code for the band gap and the permittivities, and pydefect 0.10.1 for the correction", "known_error": "This sort of defect wasn't checked systematically, but donors' levels deeper than 0.1 eV were 0.3 eV from measured ones on average, and anion vacancies' 0.5 eV."}, "notes": ["Charges from +1 to −1 were calculated, in a supercell of 64 atoms whose images lie 9.7 Å apart. There, at one mean-value k-point, away from Γ, VASP relaxed nine defect structures with PBEsol, and then, with r²SCAN+rVV10, the best at each charge that the defect held. A relaxation stops, often at its first step in the second functional, once it is predicted to gain under 4 meV more in the first or 8 meV in the second, and that gain is counted. One that runs out of steps may have up to 50 meV left. The size correction (after Kumagai and Oba) uses a static permittivity of 15 to 38 by axis.", "VASP then ran HSE06 on three of the defect's structures and on the perfect cell, with the atoms held. Those are the states that were stable in r²SCAN or might become so, and the hybrid hasn't tested any other charge. The valence-band top is the perfect cell's highest level, moved by r²SCAN's step from its k-point to the true top, and the gap of 1.6 eV is HSE06's by our DFT code. These values leave out spin–orbit coupling, which hardly changes the ground state's gap.", "Only the nearest neighbours are listed, so longer bonds may be left out.", "The remaining notes are on the crystal's structure and ground state.", "r²SCAN+rVV10 puts Cu's and Ag's filled d levels too high, so such a compound's gap is typically 0.6 to 1.1 eV too narrow, and can close."], "caution": "Some of these results are doubtful; see the notes after them.", "values": {"host_band_gap_eV": 1.62, "stable_charges": [1, 0, -1], "transition_levels": [{"charges": "+1/0", "above_valence_band_eV": 0.17, "below_conduction_band_eV": 1.44}, {"charges": "0/-1", "above_valence_band_eV": 0.44, "below_conduction_band_eV": 1.18}]}, "structure": {"cell": {"a": 6.045, "b": 3.772, "c": 14.41}, "sites": [["Cu", "4c", 0.2458, 0.25, 0.1736], ["Sb", "4c", 0.2738, 0.25, 0.9364], ["S", "4c", 0.1216, 0.25, 0.3224], ["S", "4c", 0.378, 0.25, 0.5986]], "relaxed_in": "r²SCAN+rVV10", "starting_structure": "a measured one from the Crystallography Open Database"}, "ground_state": {"method": "r²SCAN+rVV10", "program": "our DFT code", "energy_above_hull_meV_per_atom": 2, "magnetic_order": "none"}, "notes_on_the_results": {"notes": ["As the Fermi level rises through the gap, the defect's charge goes from +1 to 0, then −1. (+1/0) lies 0.17 eV above the valence-band top and 1.44 eV below the conduction-band bottom. (0/−1) lies 0.44 eV above the valence-band top and 1.18 eV below the conduction-band bottom.", "Counting from the valence-band top, the study from r²SCAN+rVV10's energies, in the same gap, has (+1/0) at 0.31 eV; (0/−1) at 0.69 eV. Not all of that study's levels are settled.", "At a charge of +1, it has 3 S at 2.07 to 2.30 Å, where Sb had 3 S at 2.44 to 2.58 Å, and lies 0.5 Å off the site. At a charge of 0, with one unpaired electron and 49% of the atoms' spin on two S, it has 2 S at 2.06 to 2.10 Å, where Sb had 3 S at 2.44 to 2.58 Å (of which 1 S is now 2.97 Å away), and lies 0.6 Å off the site. At a charge of −1, it has 2 S at 2.07 to 2.18 Å, where Sb had 3 S at 2.44 to 2.58 Å (of which 1 S is now 3.26 Å away), and lies 0.8 Å off the site.", "At a charge of +1, HSE06 leaves a force of 0.9 eV/Å, net of any in the perfect cell, on an atom, so that state might gain up to some tenths of an eV by relaxing.", "The remaining notes are on the crystal's structure and ground state.", "Learned potentials relaxed some other structures of this formula and put them higher, and DFT didn't calculate them, so one may still be lower."]}, "run_times": {"this_property": ["Our DFT code, r²SCAN single point, 2 runs (16 atoms): 13 s (30 k-points) and 25 s (120 k-points) on 4 vCPUs (Intel Xeon).", "Our DFT code, r²SCAN single point with band energies (16 atoms, 30 k-points, bands at 56 k-points): 8 s on 16 vCPUs (AMD EPYC).", "Our DFT code, r²SCAN single point with band energies, 5 runs (16 atoms): from 12 s (30 k-points, bands at 15 k-points) to 23 s (30 k-points, bands at 29 k-points) on 4 vCPUs, summing to 89 s.", "Our DFT code, HSE06 single point with band energies (16 atoms, 64 k-points, bands at 4 k-points): 4.4 min on 16 vCPUs (AMD EPYC).", "Our DFT code, r²SCAN DFPT Γ-point phonons, permittivity and Born charges with their ground state (16 atoms, 80 k-points, further k-points of its own for the field's response): 1.9 min on 16 vCPUs (AMD EPYC).", "pydefect, finite-size charge corrections, 10 runs: 2 to 3 s each on 4 vCPUs, summing to 24 s.", "Its runs, timed or not, include those on the perfect crystal, and the semilocal search for the defect's structures."]}}